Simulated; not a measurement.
{"formula": "LiBaCl3", "space_group": "Pm-3m", "property": "electric field gradients and quadrupole couplings", "method": {"name": "r²SCAN", "program": "dft", "known_error": "In our tests on 74 crystals, 83 quadrupole couplings of various elements lay typically 10% from the measured ones, and within 25% four times in five, though small ones can be far off."}, "notes": ["The gradients are for atoms at rest. Vzz is the tensor's principal value of largest size. A coupling is the size of eQVzz/h, for the isotope's tabulated quadrupole moment Q (Stone, IAEA, INDC(NDS)-0833, 2021).", "The remaining notes are on the crystal's structure and ground state.", "The gap of a halide in r²SCAN is typically 25 to 35% too narrow, by our tests."], "values": {"sites": {"Li": {"Vzz_1e21_V_per_m2": 0.0}, "Ba": {"Vzz_1e21_V_per_m2": 0.0}, "Cl": {"Vzz_1e21_V_per_m2": -2.33, "asymmetry": 0.0, "Vzz_axis": "along ⟨100⟩ (towards a neighbouring Li)", "isotope": "35Cl", "quadrupole_coupling_size_MHz": 4.6, "highest_NQR_line_MHz": 2.3}}}, "structure": {"cell": {"a": 4.863}, "sites": [["Li", "1a", 0, 0, 0], ["Ba", "1b", 0.5, 0.5, 0.5], ["Cl", "3d", 0.5, 0, 0]], "relaxed_in": "r²SCAN", "starting_structure": "a calculated one from the Alexandria database"}, "ground_state": {"method": "r²SCAN", "program": "dft", "energy_above_hull_meV_per_atom": 56, "magnetic_order": "none"}, "notes_on_the_results": {"notes": ["Among the atoms of Cl, Vzz lies along 3 different directions.", "By Löwdin's projections, Cl's p orbital along the axis of Vzz holds 1.91 electrons, and the two across it 1.85 each on average. These counts move charge from anions to cations, so they compare only between sites with like neighbours, and to about 0.03 electron. In our tests an imbalance of under 0.2 electron followed the gradient poorly."]}, "run_times": {"this_property": ["r²SCAN single point with electric field gradients (5 atoms, 500 k-points): 6 s on 4 vCPUs (Intel Xeon).", "r²SCAN single point (5 atoms, 500 k-points): 5 s on 4 vCPUs (Intel Xeon).", "Together these used 44 vCPU-seconds."]}}